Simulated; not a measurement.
{"formula": "Cu2ZnSnS4", "space_group": "P-42m", "property": "Seebeck coefficient against doping and temperature", "of": {"carriers": "holes"}, "method": {"name": "Boltzmann equation at a constant relaxation time, on r²SCAN's bands with spin–orbit coupling", "program": "The DFT code and BoltzTraP2 26.3.1", "known_error": "In our tests on 18 doped crystals with gaps under 1 eV in r²SCAN, it missed 76 measured coefficients by 24 μV/K in the median, and nine in ten by under 100."}, "notes": ["BoltzTraP2 interpolated the bands from 183 k-points that symmetry leaves distinct, and misses further points near the edges by about 1 meV.", "The undoped values hang on the gap, and the coefficient above all on the assumption that electrons and holes have the same relaxation time.", "Each mass is that of one parabolic band with as many holes and the same conductivity or Seebeck coefficient. Those are of the holes alone, and count the undoped crystal's own among them.", "The values without an axis are for grains of all orientations side by side.", "While one sign of carrier conducts, the coefficient depends on how the relaxation time changes with energy, and not on its length. The second set of values has scattering in proportion to the density of states, which in doped crystals missed measurements by more, nearly always falling short, and sometimes had the wrong sign.", "Doping only moves the Fermi level in the static crystal's bands, which is crude at 10²¹ per cm³. Phonon drag and polarons are left out, and whether the crystal can be so doped or so heated isn't calculated.", "The remaining notes are on the crystal's structure and ground state.", "r²SCAN puts Cu's and Ag's filled d levels too high, so such a compound's gap is typically 0.6 to 1.1 eV too narrow, and can close."], "caution": "Some of these results are doubtful; see the notes after them.", "values": {"net_doping_per_cm3": [1e+18, 1e+19, 1e+20, 1e+21], "seebeck_coefficient_microvolt_per_K": {"300 K": [299, 355, 185, 72], "600 K": [-69, 96, 277, 130], "900 K": [-64, -30, 223, 173]}, "seebeck_coefficient_with_scattering_by_density_of_states_microvolt_per_K": {"300 K": [-189, 214, 104, 35], "600 K": [-205, -210, 84, 65], "900 K": [-156, -162, -138, 76]}, "seebeck_coefficient_by_axis_microvolt_per_K": {"a": {"300 K": [307, 352, 181, 71], "600 K": [-65, 100, 275, 133], "900 K": [-60, -25, 227, 178]}, "c": {"300 K": [279, 364, 196, 73], "600 K": [-78, 88, 282, 126], "900 K": [-73, -40, 214, 163]}}, "conductivity_over_relaxation_time_1e18_per_ohm_m_s": {"300 K": [0.047, 0.32, 3.1, 27], "600 K": [0.78, 0.73, 2.9, 26], "900 K": [2.8, 2.6, 3.4, 24]}, "conductivity_over_relaxation_time_by_axis_1e18_per_ohm_m_s": {"a": {"300 K": [0.051, 0.35, 3.3, 28], "600 K": [0.81, 0.76, 3.0, 27], "900 K": [2.8, 2.7, 3.5, 25]}, "c": {"300 K": [0.04, 0.27, 2.6, 26], "600 K": [0.73, 0.67, 2.6, 24], "900 K": [2.6, 2.5, 3.1, 21]}}, "undoped_seebeck_coefficient_microvolt_per_K": {"300 K": -142, "600 K": -86, "900 K": -68}, "undoped_seebeck_coefficient_with_scattering_by_density_of_states_microvolt_per_K": {"300 K": -334, "600 K": -203, "900 K": -156}, "undoped_seebeck_coefficient_by_axis_microvolt_per_K": {"a": {"300 K": -131, "600 K": -83, "900 K": -64}, "c": {"300 K": -170, "600 K": -95, "900 K": -77}}, "undoped_conductivity_over_relaxation_time_1e18_per_ohm_m_s": {"300 K": 0.044, "600 K": 0.8, "900 K": 2.8}, "undoped_conductivity_over_relaxation_time_by_axis_1e18_per_ohm_m_s": {"a": {"300 K": 0.046, "600 K": 0.83, "900 K": 2.9}, "c": {"300 K": 0.04, "600 K": 0.75, "900 K": 2.6}}, "undoped_carriers_of_each_sign_per_cm3": {"300 K": 3.6e+17, "600 K": 7.1e+18, "900 K": 2.7e+19}, "fermi_level_below_the_valence_band_top_eV": {"300 K": [-0.08, -0.02, 0.05, 0.19], "600 K": [-0.15, -0.11, 0.0, 0.17], "900 K": [-0.19, -0.18, -0.08, 0.13]}, "conductivity_mass_in_electron_masses": {"300 K": [0.87, 0.87, 0.91, 1.0], "600 K": [0.97, 0.97, 0.99, 1.1], "900 K": [1.1, 1.1, 1.1, 1.2]}, "seebeck_mass_in_electron_masses": {"300 K": [1.6, 1.6, 1.8, 2.5], "600 K": [2.1, 2.1, 2.2, 2.5], "900 K": [2.4, 2.4, 2.4, 2.6]}, "highest_power_factor_over_relaxation_time_1e10_W_per_m_K2_s": {"300 K": 14, "600 K": 44, "900 K": 72}, "doping_at_that_power_factor_per_cm3": {"300 K": 8e+20, "600 K": 1e+21, "900 K": 1e+21}, "seebeck_coefficient_at_that_power_factor_microvolt_per_K": {"300 K": 82, "600 K": 130, "900 K": 173}, "with_a_coefficient_of_at_least_100_microvolt_per_K": {"highest_power_factor_over_relaxation_time_1e10_W_per_m_K2_s": {"300 K": 14}, "doping_at_that_power_factor_per_cm3": {"300 K": 5e+20}, "seebeck_coefficient_at_that_power_factor_microvolt_per_K": {"300 K": 100}}, "gap_of_these_bands_eV": 0.18}, "structure": {"cell": {"a": 5.405, "c": 5.426}, "sites": [["Cu", "2e", 0.5, 0, 0], ["Zn", "1b", 0.5, 0.5, 0.5], ["Sn", "1c", 0, 0, 0.5], ["S", "4n", 0.2578, 0.2578, 0.2345]], "relaxed_in": "r²SCAN", "starting_structure": "a calculated one from the Open Quantum Materials Database"}, "ground_state": {"method": "r²SCAN", "program": "dft", "energy_above_hull_meV_per_atom": 6, "magnetic_order": "none"}, "notes_on_the_results": {"notes": ["The undoped crystal's own electrons and holes change the coefficient by 10 μV/K or more up to 10¹⁸ per cm³ at 300 K, up to 10²⁰ at 600 K and up to 10²⁰ at 900 K, and the second set's often at heavier doping and lower temperature too. Those values, of which some even have their sign reversed, hang on the gap, and on giving electrons and holes the same relaxation time. r²SCAN usually makes a gap too narrow. HSE06 gives these bands a gap of 0.98 eV.", "The bands have a gap of 0.18 eV, against a gap of 0.19 eV without spin–orbit coupling.", "Within 0.3 eV of their top, the valence bands have maxima at Γ (one valley), at Γ (one valley, 0.04 eV lower) and at Γ (one valley, 0.19 eV lower).", "The highest power factor is sought among the dopings of 10¹⁷ to 10²¹ per cm³ that give the coefficient the carriers' own sign, and leave the Fermi level within 0.5 eV of the gap. At 600 and 900 K it is still rising at one of those limits. At 300 K its coefficient is under 100 μV/K in size, so the carriers' own conduction of heat would leave a poor thermoelectric."]}, "run_times": {"this_property": ["r²SCAN+SOC single point with band energies, 3 runs (8 atoms, 108 k-points): from 13 s (bands at 36 k-points) to 34 s (bands at 73 k-points) on 16 vCPUs (Intel Xeon), summing to 81 s.", "r²SCAN+SOC single point with band energies (8 atoms, 108 k-points, bands at 3 k-points): 37 s on 4 vCPUs (Intel Xeon).", "BoltzTraP2, band interpolation and Boltzmann transport (8 atoms, 12 bands, 183 irreducible k-points): 10 s on 4 vCPUs (Intel Xeon).", "BoltzTraP2, band interpolation and search for valleys (8 atoms, 12 bands, 183 irreducible k-points): 9 s on 4 vCPUs (Intel Xeon).", "Together these used 25 vCPU-minutes."]}}